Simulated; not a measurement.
{"formula": "BaCaSn", "space_group": "Pnma", "property": "Seebeck coefficient against doping and temperature", "of": {"carriers": "holes"}, "method": {"name": "Boltzmann equation at a constant relaxation time, on r²SCAN's bands with spin–orbit coupling", "program": "The DFT code and BoltzTraP2 26.3.1", "known_error": "In our tests on 18 doped crystals with gaps under 1 eV in r²SCAN, it missed 76 measured coefficients by 24 μV/K in the median, and nine in ten by under 100. Our checks add no k-points between the lines that a note describes, so a value can occasionally be off by several times what they show, above all where many bands cross near an edge, as in a supercell."}, "notes": ["The undoped values hang on the gap, and the coefficient above all on the assumption that electrons and holes have the same relaxation time. At 300 K they hold only for a perfect crystal, since a real one's defects can outnumber so few carriers.", "Each mass is that of one parabolic band with as many holes and the same conductivity or Seebeck coefficient. Those are of the holes alone, and count the undoped crystal's own among them.", "While one sign of carrier conducts, the coefficient depends on how the relaxation time changes with energy, and not on its length. The second set of values has scattering in proportion to the density of states, which in doped crystals missed measurements by more, nearly always falling short, and sometimes had the wrong sign.", "The highest power factor is sought among the dopings of 10¹⁷ to 10²¹ per cm³ that give the coefficient the carriers' own sign, and leave the Fermi level within 0.5 eV of the gap.", "Doping only moves the Fermi level in the static crystal's bands, which is crude at 10²¹ per cm³. Phonon drag and polarons are left out, and whether the crystal can be so doped or so heated isn't calculated."], "caution": "Some of these results are doubtful; see the notes after them.", "values": {"net_doping_per_cm3": [1e+18, 1e+19, 1e+20, 1e+21], "seebeck_coefficient_microvolt_per_K": {"300 K": [563, 365, 173, 42], "600 K": [50, 426, 252, 91], "900 K": [-163, 20, 291, 132]}, "seebeck_coefficient_with_scattering_by_density_of_states_microvolt_per_K": {"300 K": [535, 338, 148, -13], "600 K": [-387, 238, 207, 22], "900 K": [-274, -271, 133, 60]}, "seebeck_coefficient_by_axis_microvolt_per_K": {"a": {"300 K": [559, 361, 168, 29], "600 K": [338, 426, 236, 66], "900 K": [13, 205, 279, 105]}, "b": {"300 K": [565, 368, 177, 45], "600 K": [-10, 429, 260, 99], "900 K": [-181, -8, 296, 140]}, "c": {"300 K": [576, 378, 188, 120], "600 K": [-391, 379, 325, 181], "900 K": [-328, -265, 318, 219]}}, "conductivity_over_relaxation_time_1e18_per_ohm_m_s": {"300 K": [0.031, 0.31, 2.8, 17], "600 K": [0.06, 0.23, 2.1, 14], "900 K": [0.51, 0.45, 1.6, 11]}, "conductivity_over_relaxation_time_by_axis_1e18_per_ohm_m_s": {"a": {"300 K": [0.043, 0.43, 3.9, 19], "600 K": [0.052, 0.29, 2.7, 16], "900 K": [0.32, 0.36, 1.8, 12]}, "b": {"300 K": [0.049, 0.49, 4.5, 30], "600 K": [0.11, 0.38, 3.5, 25], "900 K": [0.98, 0.82, 2.7, 21]}, "c": {"300 K": [0.0019, 0.019, 0.17, 1.8], "600 K": [0.019, 0.02, 0.18, 2.0], "900 K": [0.23, 0.15, 0.21, 2.0]}}, "undoped_seebeck_coefficient_microvolt_per_K": {"300 K": -381, "600 K": -232, "900 K": -180}, "undoped_seebeck_coefficient_with_scattering_by_density_of_states_microvolt_per_K": {"300 K": -783, "600 K": -401, "900 K": -271}, "undoped_seebeck_coefficient_by_axis_microvolt_per_K": {"a": {"300 K": 198, "600 K": 58, "900 K": -12}, "b": {"300 K": -474, "600 K": -272, "900 K": -196}, "c": {"300 K": -812, "600 K": -448, "900 K": -330}}, "undoped_conductivity_over_relaxation_time_1e18_per_ohm_m_s": {"300 K": 0.00031, "600 K": 0.072, "900 K": 0.53}, "undoped_conductivity_over_relaxation_time_by_axis_1e18_per_ohm_m_s": {"a": {"300 K": 0.0002, "600 K": 0.043, "900 K": 0.32}, "b": {"300 K": 0.0006, "600 K": 0.14, "900 K": 1.0}, "c": {"300 K": 0.00014, "600 K": 0.032, "900 K": 0.25}}, "undoped_carriers_of_each_sign_per_cm3": {"300 K": 2500000000000000.0, "600 K": 7.2e+17, "900 K": 7.4e+18}, "fermi_level_below_the_valence_band_top_eV": {"300 K": [-0.12, -0.06, 0.01, 0.16], "600 K": [-0.27, -0.16, -0.04, 0.13], "900 K": [-0.32, -0.28, -0.12, 0.09]}, "conductivity_mass_in_electron_masses": {"300 K": [0.9, 0.91, 0.99, 1.7], "600 K": [1.3, 1.3, 1.3, 2.0], "900 K": [1.8, 1.8, 1.8, 2.5]}, "seebeck_mass_in_electron_masses": {"300 K": [1.7, 1.7, 1.6, 1.4], "600 K": [1.6, 1.6, 1.6, 1.6], "900 K": [1.7, 1.7, 1.7, 1.7]}, "highest_power_factor_over_relaxation_time_1e10_W_per_m_K2_s": {"300 K": 8.5, "600 K": 16, "900 K": 22}, "doping_at_that_power_factor_per_cm3": {"300 K": 1e+20, "600 K": 3e+20, "900 K": 5e+20}, "seebeck_coefficient_at_that_power_factor_microvolt_per_K": {"300 K": 173, "600 K": 170, "900 K": 174}, "gap_of_these_bands_eV": 0.47}, "structure": {"cell": {"a": 8.898, "b": 5.318, "c": 9.674}, "sites": [["Ba", "4c", 0.0207, 0.25, 0.1818], ["Ca", "4c", 0.1441, 0.25, 0.5728], ["Sn", "4c", 0.2768, 0.25, 0.8929]], "relaxed_in": "r²SCAN", "starting_structure": "a calculated one from the Materials Project"}, "ground_state": {"method": "r²SCAN", "program": "dft", "energy_above_hull_meV_per_atom": 0, "magnetic_order": "none"}, "notes_on_the_results": {"notes": ["The undoped crystal's own electrons and holes change the coefficient by 10 μV/K or more up to 10¹⁹ per cm³ at 600 K and up to 10²⁰ at 900 K, and the second set's often at heavier doping and lower temperature too. Those values, of which some even have their sign reversed, hang on the gap, and on giving electrons and holes the same relaxation time. r²SCAN usually makes a gap too narrow. HSE06 gives these bands a gap of 0.57 eV.", "The bands have a gap of 0.47 eV, against a gap of 0.51 eV without spin–orbit coupling.", "Within 0.3 eV of their top, the valence bands have maxima at a point near k = (0, 0.06, 0) (2 valleys), at a point near k = (0, 0.1, 0.5) (2 valleys, 0.18 eV lower), at Γ (one valley, 0.19 eV lower), at Γ (one valley, 0.21 eV lower) and further off at other points. Here k is in the reciprocal axes of the conventional cell. Valleys with a barrier of under 15 meV between them count as one. Where two bands cross, the interpolation can make the crossing look like a valley.", "The sums count the calculated bands' states within 1.2 eV of the band edges, with BoltzTraP2's limit on the Fermi function's argument (fd._FD_XMAX) set to 60. For the second set, our script finds the mean squared velocity at each energy in bins of 0.005 meV, on up to eight randomly shifted k-meshes.", "BoltzTraP2 interpolated the bands from 461 k-points that symmetry leaves distinct, and misses further points near the edges by about 1 meV. The crystal's lattice planes lie up to 9.7 Å apart, so each k-point near a band edge was put on a line of 12 across the zone, at right angles to those planes. As a check, the sums were repeated with lines of half as many, and with a Fourier series that is smoother from one line to the next, each time with other random shifts. That changes the given tables of Seebeck coefficients and conductivities by 4% or less, with a coefficient's size taken as at least 86 μV/K and at most 500.", "The values without an axis are for grains of all orientations side by side. It can conduct under 5% as well along c as it does at best, so the coefficient there is of little use, and a few carriers of the other sign can set it.", "The remaining notes are on the crystal's structure and ground state.", "At its size, the gap in r²SCAN is typically 20 to 40% too narrow, by our tests, and can be under half the real one."]}, "run_times": {"this_property": ["r²SCAN+SOC single point with band energies, 6 runs (12 atoms, 54 k-points): from 31 s (bands at 24 k-points) to 3.1 min (bands at 132 k-points) on 16 vCPUs, summing to 8.5 min.", "BoltzTraP2, band interpolation and Boltzmann transport, 3 runs (12 atoms, 17 bands): from 13 s to 20 s (both of those: 461 irreducible k-points) on 4 vCPUs (Intel Xeon), summing to 51 s.", "BoltzTraP2, band interpolation and search for valleys (12 atoms, 17 bands, 204 irreducible k-points): 5 s on 4 vCPUs (AMD EPYC).", "Together these used 2.3 vCPU-hours."]}}